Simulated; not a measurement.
{"formula": "Eu2SnS4", "space_group": "Pbam", "property": "orbital make-up of the electronic states", "method": {"name": "r²SCAN+rVV10, with Löwdin's projections of the states", "program": "our DFT code", "known_error": "In our tests on 61 crystals, our DFT code and VASP agreed within 0.05 eV on a centre and 1 point on a share nine times in ten, but another choice of orbitals often changes a share by 10 to 60% of itself, and typically moves a centre by 0.1 eV, or by 0.3 for an early metal's d and 0.7 for a metal's p."}, "notes": ["Our DFT code projects the states on free atoms' orbitals, made orthogonal by Löwdin's method, and our own script averages over energy, so counts and shares are approximate.", "A shell's centre is the mean energy of the middle 80% of its filled states, over all its element's atoms, and its marks are the means around their 10% and 90% points. Its count includes its share of the bonds, so a formally empty shell has one too.", "Energies are from the Fermi level, and states are counted down to −12 eV, or −17 for Eu 5d, Sn 5s, Sn 5p and S 3p. A shell may have gaps between its marks, so its centre is a mean and needn't be a level. Weight in a distant band can pull a mark far out, and the centre too.", "Densities of states are of both spins, and are converged to about 5%, except beside narrow peaks and in dips. Those at the Fermi level are averaged over about 0.1 eV, so beside a steep edge they take in its tail.", "The rest of the states lies in shells that aren't named, such as most elements' outer s, or in no orbital, as between the atoms. Most metals' empty p shells aren't projected on, so their neighbours' counts and shares take in part of that weight.", "The d shell of Eu is wide enough to take in part of the neighbours' states, so its weight in the filled states and at the Fermi level can be too high.", "These states are calculated without spin–orbit coupling, which would split Eu 4f and Sn 5p.", "The remaining notes are on the crystal's structure and ground state.", "r²SCAN can make the volume of a compound of divalent Eu 5% too small."], "caution": "Some of these results are doubtful; see the notes after them.", "values": {"filled_shells": {"Eu 5d": {"electrons_per_atom": 1.5, "centre_eV": null, "lower_mark_eV": null, "upper_mark_eV": -1.8}, "Eu 4f": {"electrons_per_atom": 6.8, "centre_eV": -0.24, "lower_mark_eV": -0.4, "upper_mark_eV": -0.1}, "Sn 5s": {"electrons_per_atom": 1.3, "centre_eV": -7.71, "lower_mark_eV": -13.7, "upper_mark_eV": -1.2}, "Sn 5p": {"electrons_per_atom": 1.8, "centre_eV": null, "lower_mark_eV": null, "upper_mark_eV": -3.3}, "S 3p": {"electrons_per_atom": 4.6, "centre_eV": -3.37, "lower_mark_eV": -5.4, "upper_mark_eV": -2.2}}, "states_at_the_fermi_level_per_eV_per_atom": 0.65, "mean_states_per_eV_per_atom_in_ranges_from_the_fermi_level": {"−1.5 to 0 eV": 1.33, "−0.3 to 0 eV": 5.06, "0 to 0.3 eV": 0.27, "0 to 1.5 eV": 0.21}, "shares_at_the_fermi_level_percent": {"Eu 4f": 90, "S 3p": 4, "Eu 5d": 3, "Sn 5s": 2, "the rest": 1}, "states_at_the_fermi_level_per_eV_per_atom_of_its_element": {"Eu 5d": 0.066, "Eu 4f": 2.04, "Sn 5s": 0.1, "Sn 5p": 0.008, "S 3p": 0.045}}, "structure": {"cell": {"a": 7.179, "b": 11.465, "c": 4.062}, "sites": [["Eu", "4g", 0.0902, 0.3182, 0], ["Sn", "2b", 0, 0, 0.5], ["S", "4g", 0.233, 0.0536, 0], ["S", "4h", 0.1288, 0.794, 0.5]], "relaxed_in": "r²SCAN+rVV10", "starting_structure": "a measured one from the Crystallography Open Database"}, "ground_state": {"method": "r²SCAN+rVV10", "program": "our DFT code", "energy_above_hull_meV_per_atom": 16, "magnetic_order": "antiferromagnetic"}, "notes_on_the_results": {"notes": ["Part of Eu 5d lies far down, among the s bands, which pull its lower mark down to −13.3 eV, and can pull its centre too, which comes out at −5.25 eV, so neither is given as a value.", "Part of Sn 5p lies far down, among the s bands, which pull its lower mark down to −13.4 eV, and can pull its centre too, which comes out at −6.44 eV, so neither is given as a value.", "Averaged over about 0.1 eV, the curve that gives the ranges' means has 1.225 at its own Fermi level, so the figures at the Fermi level depend much on how the states are smeared and sampled.", "Within 1.5 eV of the Fermi level the density of states, per eV and atom and averaged over about 0.1 eV, is highest (6.30) at −0.25 eV. It stays above half of that from −0.38 to −0.08 eV. Unaveraged, it is under 0.002, as in a gap or a very light band, from about −1.81 to −0.86 eV.", "The remaining notes are on the crystal's structure and ground state.", "Its volume ends 10% smaller than in the measured structure from which it began, which is beyond the usual error.", "The crystal's relaxation began in space group Pnma with 28 atoms in the primitive cell, and ended within 0.03 Å of the higher symmetry of space group Pbam.", "Learned potentials relaxed some other structures of this formula and put them higher, and DFT didn't calculate them, so one may still be lower.", "r²SCAN puts europium's filled 4f states too high, which often closes a gap. In that functional the crystal's electrons nearly fill whole bands, so the real one may well be a semiconductor.", "Spin–orbit coupling takes the ground state's density of states at the Fermi level from 0.65 to 1.17 per eV per atom. So large a change may come from a sharp peak, and is then unreliable.", "r²SCAN+rVV10 can choose the wrong magnetic order in a metal."]}, "run_times": {"this_property": ["Our DFT code, r²SCAN+rVV10 single point with density of states (28 atoms, 75 k-points, 432-point k-mesh for the density of states, spin-polarised): 16 min on 16 vCPUs (AMD EPYC)."]}}